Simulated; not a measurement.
{"material": "amorphous Si₆₂B₂₈Al₁₀ oxynitride with 62% N", "nominal_atomic_percent": {"Al": 4.2, "B": 11.76, "N": 35.97, "O": 22.04, "Si": 26.03}, "how_its_cells_were_made": "The learned potential PET-MAD-S 1.6 cooled 6 melts of about 100 atoms (starting temperature 3800 to 4300 K) at 100 to 120 K/ps, with its pressure corrected to DFT's, to 45% of their starting temperature, and then to 300 K in a few ps. VASP, in r²SCAN+rVV10 without spin, then relaxed each glass's atoms and volume at 0 K. Springs kept the hot anions from pairing. So fast a quench leaves more disorder than a real glass has, and the composition may really crystallise or unmix.", "cell": "Number 1 of 6. One cell's values scatter about the glass's.", "atoms_in_the_cell": {"Al": 4, "B": 12, "N": 36, "O": 22, "Si": 26}, "structure": {"method": "A learned potential's quench, last relaxed in r²SCAN+rVV10 by our DFT code.", "cubic_cell_side_angstrom": 10.266, "positions_angstrom": {"Al": [[9.38, 7.22, 0.43], [8.12, 6.26, 3.62], [7.13, 6.84, 6.48], [3.44, 2.91, 8.05]], "B": [[3.53, 9.31, 6.05], [0.2, 4.86, 0.38], [7.51, 4.61, 7.65], [7.36, 0.39, 7.63], [9.48, 7.81, 5.48], [7.75, 10.2, 2.96], [5.84, 2.66, 1.49], [4.85, 0.85, 7.25], [0.18, 8.52, 8.06], [5.52, 9.56, 2.97], [4.32, 5.55, 9.42], [4.25, 6.86, 5.85]], "N": [[3.54, 0.25, 6.83], [7.42, 0.11, 9.1], [2.8, 3.83, 3.94], [9.09, 7.42, 2.35], [8.37, 5.73, 7.46], [1.5, 5.46, 0.96], [0.43, 10.03, 3.14], [4.99, 8.87, 9.49], [6.67, 6.46, 2.38], [9.11, 5.3, 0.36], [1.9, 7.42, 2.86], [4.15, 8.18, 6.52], [9.91, 7.92, 6.9], [2.93, 6.35, 5.32], [0.21, 2.58, 3.1], [4.07, 5.31, 2.11], [2.6, 1.21, 3.62], [0.37, 1.0, 0.49], [2.86, 4.12, 6.79], [0.31, 7.91, 4.56], [0.69, 3.69, 9.95], [6.18, 0.36, 6.78], [0.94, 0.67, 6.04], [4.42, 9.75, 2.06], [7.68, 7.98, 0.16], [8.54, 2.53, 0.0], [3.36, 4.35, 9.38], [6.82, 9.17, 2.62], [6.48, 3.94, 1.22], [5.24, 0.13, 4.14], [8.4, 0.62, 1.88], [8.28, 4.45, 4.12], [4.82, 2.49, 2.52], [3.85, 6.43, 8.39], [1.01, 9.6, 8.49], [8.18, 7.37, 5.11]], "O": [[0.65, 4.62, 5.01], [3.42, 7.49, 0.75], [7.91, 0.24, 4.3], [2.59, 9.13, 4.95], [2.21, 1.76, 8.47], [0.45, 8.59, 0.89], [6.15, 1.53, 0.76], [10.11, 7.48, 9.07], [2.69, 9.96, 0.2], [9.34, 2.58, 5.61], [7.12, 4.18, 8.87], [1.02, 5.69, 7.84], [6.83, 4.16, 6.55], [6.61, 2.28, 4.9], [2.46, 2.85, 1.48], [5.38, 5.89, 10.16], [4.88, 1.99, 7.95], [8.52, 0.4, 6.88], [5.48, 6.35, 5.92], [10.0, 2.01, 8.08], [6.46, 7.84, 7.92], [5.53, 4.46, 4.22]], "Si": [[9.82, 6.43, 7.77], [6.54, 0.7, 5.1], [5.69, 5.47, 1.47], [4.73, 7.88, 8.1], [10.12, 2.26, 9.68], [1.49, 0.18, 4.45], [1.94, 2.67, 3.02], [4.33, 4.01, 3.24], [6.87, 3.85, 4.94], [2.19, 4.0, 0.38], [1.94, 0.51, 7.5], [7.65, 1.11, 0.31], [4.17, 0.94, 3.03], [2.58, 5.31, 7.95], [2.7, 6.42, 1.75], [2.29, 4.67, 5.29], [9.73, 3.6, 4.4], [6.73, 8.8, 9.36], [1.11, 9.82, 10.25], [0.29, 8.28, 2.78], [3.93, 9.03, 0.6], [1.93, 7.52, 4.53], [10.04, 1.06, 2.16], [7.43, 7.84, 1.81], [7.85, 4.09, 0.09], [9.74, 1.41, 6.61]]}}, "density": {"method": "The volume that VASP's r²SCAN+rVV10 gave after the learned potential's quench.", "known_error": "It was 4% from the measured density (root mean square) in 45 oxide glasses and dense films.", "g_per_cm3": 2.8}, "thermal_conductivity": {"method": "Calculated by the harmonic theory of Allen and Feldman, in r²SCAN+rVV10 without spin, by our plane-wave PAW DFT code. That relaxed the cell's atoms again at its volume, to 0.003 eV/Å, and found its force constants by perturbation theory, at 500 eV and Γ. They were interpolated to 4×4×4 wavevectors, with the long-ranged forces of the Born charges. A mode's diffusivity sums its couplings to the others by the heat flux, and we gave that sum's delta function a Gaussian's standard deviation of 1.9 meV, which is four spacings of the lower half of the modes. The modes have Bose–Einstein statistics, and the structure is frozen at every temperature. Anharmonicity, the long free paths of sound waves, any electrons' heat and a film's interfaces are left out.", "known_error": "It usually reads low, and it failed its check on films. For about 55 bulk oxide glasses at room temperature, it gave a median 0.8 of the measured value, and 0.65 to 1.1 for eight in ten. About a quarter of those were measured as diffusivities, which we multiplied by our own heat capacities. For 19 oxide and nitride films the median was 0.8 too, but that range was 0.5 to 1.6, and it predicted the changes between one laboratory's films no better than assuming none. In–Zn and In–Ga–Zn oxides read 0.45 to 0.75, and no oxide of Hf or Zr could be checked. Other temperatures are nearly unchecked, and the cold values can be much lower still, as Si₃N₄'s was at 100 K.", "cautions": ["Some of these results are doubtful; see the notes after them."], "at_300_k_w_per_m_k": 1.26, "along_x_y_and_z_at_300_k_w_per_m_k": [1.33, 1.16, 1.28], "by_temperature_w_per_m_k": {"100 K": 0.48, "150 K": 0.763, "200 K": 0.978, "250 K": 1.14, "300 K": 1.26, "400 K": 1.42, "500 K": 1.52, "600 K": 1.59}, "notes_on_the_results": {"cautions": ["In this cell, halving or doubling the Gaussian changes the value at 100 K by 13%."]}}, "dielectric_response": {"method": "Perturbation theory in r²SCAN+rVV10 by our DFT code, on a shifted 2×2×2 mesh, with the ions' part from the harmonic modes at Γ. One soft mode can dominate that part in a cell.", "known_error": "These weren't themselves checked against measurements. In 356 oxide cells both constants were a median 2% above those of a method in VASP, whose static constant erred by about 25% against measured oxides. That one was 1.6 to 1.8 times too high for five of nine films with much La or Zr, and only 0.4 to 0.6 of the four highest measured constants, those of Nb₂O₅, SrTa₂O₆, LaLuO₃ and a bismuth borate.", "electronic_dielectric_constant": 3.41, "static_dielectric_constant": 6.73, "mean_born_charges_e": {"Al": 2.85, "B": 2.09, "N": -2.25, "O": -1.93, "Si": 3.34}}, "run_times": ["r²SCAN+rVV10 relaxation, perturbation theory with a field and Allen–Feldman sums in our DFT code (100 atoms): 311 s on 16 vCPUs (AMD EPYC)."]}